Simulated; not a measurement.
{"formula": "NbPtGa", "space_group": "P6_3/mmc", "property": "plasma frequency and Fermi velocity", "method": {"name": "r²SCAN", "program": "The DFT code and BoltzTraP2 26.3.1", "known_error": "In our tests on 28 metals, its plasma frequencies missed the measured ones by 13% in the median and were mostly too high, most of all in the magnets Fe and FeSn, at 1.7 and 2.6 times the measured."}, "notes": ["BoltzTraP2 interpolated the bands from 7680 irreducible k-points. The sums over the Fermi surface are at 300 K, without spin–orbit coupling. The plasma frequency is Drude's, unscreened. All electrons are taken to have one mean free path λ, which isn't calculated. Correlations that make electrons heavier are left out."], "values": {"plasma_frequency_eV": 5.3, "rms_fermi_velocity_1e5_m_per_s": 5.48, "resistivity_times_mean_free_path_1e-16_ohm_m2": 9.93, "lowest_plasma_frequency_eV": 3.9, "highest_plasma_frequency_eV": 7.34, "resistivity_times_mean_free_path_along_best_axis_1e-16_ohm_m2": 5.58, "resistivity_times_mean_free_path_along_worst_axis_1e-16_ohm_m2": 16.3}, "structure": {"cell": {"a": 4.43, "c": 5.569}, "sites": [["Nb", "2a", 0, 0, 0], ["Pt", "2c", "1/3", "2/3", 0.25], ["Ga", "2d", "1/3", "2/3", 0.75]], "relaxed_in": "r²SCAN", "starting_structure": "a calculated one from the Alexandria database"}, "ground_state": {"method": "r²SCAN", "program": "dft", "energy_above_hull_meV_per_atom": 84, "magnetic_order": "none"}, "notes_on_the_results": {"notes": ["The plasma frequency is 3.90 eV in the ab plane and 7.34 along c, with a root mean square of 5.30. On their own k-mesh, these sums have 0.56 states per eV and atom at the Fermi level.", "The resistivity times λ is 16.3 × 10⁻¹⁶ Ω m² in the ab plane and 5.58 along c, with a harmonic mean of 9.93.", "The remaining notes are on the crystal's structure and ground state.", "The crystal lies 84 meV per atom above another structure of this formula, one from Alexandria in space group F-43m."]}, "run_times": {"this_property": ["r²SCAN single point with band energies, 7 runs (6 atoms, 567 k-points): from 9 s (bands at 80 k-points) to 18 s (bands at 320 k-points) on 4 vCPUs, summing to 1.7 min.", "r²SCAN single point with band energies, 8 runs (6 atoms, 567 k-points): from 6 s (bands at 1,020 k-points) to 33 s (bands at 1,920 k-points) on 16 vCPUs, summing to 2.0 min.", "BoltzTraP2, band interpolation and Boltzmann transport, 5 runs (6 atoms): from 7 s (7 bands, 80 irreducible k-points) to 86 s (9 bands, 2,737 irreducible k-points) on 4 vCPUs (AMD EPYC), summing to 2.2 min.", "BoltzTraP2, band interpolation and Boltzmann transport (6 atoms, 9 bands, 7,680 irreducible k-points): 6.3 min on 32 vCPUs (AMD EPYC).", "Together these used 4.1 vCPU-hours."]}}